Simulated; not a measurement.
{"formula": "Ru(SO4)2", "space_group": "C2/m", "property": "magnetic ordering temperature, exchange couplings and magnons", "method": {"name": "r²SCAN+rVV10 fit to collinear orders' energies, with a classical Monte Carlo", "program": "The DFT code and UppASD 6.0.2", "known_error": "On insulators in our tests, it came within a quarter of the measured ordering temperature for 8 of 17, and was mostly too high."}, "notes": ["The couplings are from the energies of collinear orders, with the relaxed crystal held. 10 runs were made, in cells of up to 22 atoms. The k-meshes have 32 to 36 points.", "They are fitted to E = −Σ J e·e over pairs of unit vectors, so a positive J favours parallel spins. There are 5 couplings, out to 8.0 Å, which take in those of longer bonds. The fit has no separate term for one bond within that reach. They have as many terms as there are energies, so nothing tests the fit.", "The magnons are from linear spin-wave theory without anisotropy.", "The Curie–Weiss temperature is much rougher than an ordering temperature, and can have the wrong sign where couplings compete.", "A coupling's neighbours are the number of such pairs that an atom of its first site has, on average.", "With the same couplings, quantum spins S would have mean-field and Curie–Weiss temperatures (S + 1)/S times as large as these classical ones.", "The remaining notes are on the crystal's structure and ground state.", "Without a U, the gap in r²SCAN+rVV10 of a compound with moments on an open d shell can be several times too narrow.", "r²SCAN+rVV10 can choose the wrong magnetic order, or give one to a crystal that really has none."], "caution": "Some of these results are doubtful; see the notes after them.", "structure": {"cell": {"a": 9.357, "b": 6.588, "c": 4.616, "beta": 100.52}, "sites": [["Ru", "2a", 0, 0, 0], ["S", "4i", 0.1994, 0, 0.6599], ["O", "4i", 0.1654, 0, 0.3277], ["O", "4i", 0.352, 0, 0.7527], ["O", "8j", 0.1182, 0.1757, 0.773]], "relaxed_in": "r²SCAN+rVV10", "starting_structure": "a calculated one from the Alexandria database"}, "values": {"neel_temperature_K": null, "mean_field_temperature_K": 174, "curie_weiss_temperature_K": -176, "model_keeps_the_order": true, "magnon_bandwidth_meV": 45, "fastest_magnon_speed_km_per_s": 31, "slowest_magnon_speed_km_per_s": 3.6, "mean_spins_with_what_they_induce_μB": {"Ru": 2.0}, "chief_couplings": [{"pair": "Ru–Ru", "distance_Å": 4.62, "neighbours": 2, "spins": "opposed", "J_meV": -22.0}, {"pair": "Ru–Ru", "distance_Å": 5.72, "neighbours": 4, "spins": "opposed", "J_meV": -0.32}, {"pair": "Ru–Ru", "distance_Å": 6.59, "neighbours": 2, "spins": "parallel", "J_meV": 0.0}, {"pair": "Ru–Ru", "distance_Å": 6.79, "neighbours": 4, "spins": "parallel", "J_meV": -0.06}, {"pair": "Ru–Ru", "distance_Å": 8.04, "neighbours": 4, "spins": "opposed", "J_meV": 0.0}]}, "ground_state": {"method": "r²SCAN+rVV10", "program": "dft", "energy_above_hull_meV_per_atom": 17, "magnetic_order": "antiferromagnetic"}, "notes_on_the_results": {"notes": ["All of one atom's couplings add up to: Ru +45.1 meV. In such a sum each counts as positive where it favours this order. In the model, parallel spins lie 45 meV per spin above this order, with the structure held.", "In the model this order is stable against every small turn, so no spiral, canting or other order lies lower.", "In a classical Monte Carlo (UppASD) it orders at 37 K, against 174 K in mean field. Its couplings of over a twentieth of the strongest join the spins only into chains. The Monte Carlo's figure then rests on what little holds the order together, and on the shape of the sample that was simulated, so it isn't given as a value. Whether and where the real crystal orders would also depend on quantum fluctuations and on the anisotropy, which is left out.", "The remaining notes are on the crystal's structure and ground state.", "The ground state leaves out spin–orbit coupling, which is strong on Ru, and can change or remove the moments, and with them the order and any gap."]}, "run_times": {"this_property": ["r²SCAN+rVV10 single point, 10 runs (22 atoms, spin-polarised): from 6 s to 12 s (both of those: 36 k-points) on 16 vCPUs (AMD EPYC), summing to 80 s.", "UppASD, classical Heisenberg Monte Carlo temperature scan with the model's ground state and spin waves (2 spins and 16 couplings per cell, supercells of some thousands of spins): 23 s on 16 vCPUs (AMD EPYC).", "Together these used 27 vCPU-minutes."]}}